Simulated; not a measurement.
{"formula": "K2AgF4", "space_group": "Cmce", "property": "infrared spectrum", "method": {"name": "PBEsol+U (U = 5 eV on Ag), from the harmonic vibrations at Γ and the Born charges", "program": "dft", "known_error": "In our tests of r²SCAN on 200 measured infrared and Raman lines of 41 crystals, half of the frequencies were within 1.6% and nine in ten within 7%, soft ones worst, but no intensity was compared with a measurement; none of those tests was on a magnet or was in PBEsol+U."}, "notes": ["By symmetry, the optical modes are 9Ag + 9Bg, seen in Raman spectra alone; and 11Au + 10Bu, seen in infrared spectra alone.", "Only a few kinds of bond are examined in naming a mode's motion, so it may also stretch others.", "The lines are at their harmonic, transverse frequencies. Stability away from Γ wasn't calculated. Intensities are areas, averaged over directions and for a mole of the formula as it's written. A relative one has the largest as 100, and is null where symmetry forbids the line. Brackets give the direction of the field that is absorbed. Only the main shares of the kinetic energy are given.", "HSE06, or a U, can also open a gap in a crystal that is really a metal, and an insulator's response then doesn't apply to it.", "The remaining notes are on the crystal's structure and ground state.", "A real form can lie above another if it is made at high pressure or temperature. DFT can also misrank two forms, as r²SCAN puts rutile above anatase, and hcp Co above bcc.", "Without a U, r²SCAN can turn an insulating oxide or halide with moments into a metal.", "r²SCAN can give a metal moments that are too large, or that the real one lacks, and can choose the wrong order."], "caution": "Some of these results are doubtful; see the notes after them.", "structure": {"cell": {"a": 5.984, "b": 12.755, "c": 6.447}, "sites": [["K", "8f", 0, 0.1401, 0.4736], ["Ag", "4a", 0, 0, 0], ["F", "8e", 0.25, 0.48, 0.25], ["F", "8f", 0, 0.1642, 0.0634]], "relaxed_in": "r²SCAN", "starting_structure": "a measured one from the Crystallography Open Database"}, "values": {"infrared_active_lines": 21, "strongest_line_cm-1": 387, "its_intensity_km_per_mol": 287, "total_intensity_km_per_mol": 1132, "highest_polar_longitudinal_frequency_cm-1": 448, "lines": [{"frequency_cm-1": 52, "symmetry": "Au (∥ b)", "relative_intensity": 0, "raman_active": false, "kinetic_energy": "K 36%, Ag 34%, F 30%"}, {"frequency_cm-1": 77, "symmetry": "Au (∥ b)", "relative_intensity": 0, "raman_active": false, "kinetic_energy": "Ag 46%, K 34%, F 19%"}, {"frequency_cm-1": 78, "symmetry": "Ag", "relative_intensity": null, "raman_active": true, "kinetic_energy": "K 58%, F 42%"}, {"frequency_cm-1": 90, "symmetry": "Bg", "relative_intensity": null, "raman_active": true, "kinetic_energy": "K 58%, F 42%"}, {"frequency_cm-1": 90, "symmetry": "Ag", "relative_intensity": null, "raman_active": true, "kinetic_energy": "F 70%, K 30%"}, {"frequency_cm-1": 94, "symmetry": "Bu (⊥ b)", "relative_intensity": 4, "raman_active": false, "kinetic_energy": "Ag 60%, K 27%"}, {"frequency_cm-1": 103, "symmetry": "Bg", "relative_intensity": null, "raman_active": true, "kinetic_energy": "F 81%, K 19%"}, {"frequency_cm-1": 110, "symmetry": "Au (∥ b)", "relative_intensity": 9, "raman_active": false, "kinetic_energy": "K 55%, Ag 34%"}, {"frequency_cm-1": 111, "symmetry": "Ag", "relative_intensity": null, "raman_active": true, "kinetic_energy": "F 51%, K 49%"}, {"frequency_cm-1": 120, "symmetry": "Bu (⊥ b)", "relative_intensity": 12, "raman_active": false, "kinetic_energy": "K 61%, Ag 34%"}, {"frequency_cm-1": 124, "symmetry": "Bg", "relative_intensity": null, "raman_active": true, "kinetic_energy": "K 97%"}, {"frequency_cm-1": 127, "symmetry": "Au (∥ b)", "relative_intensity": 0, "raman_active": false, "kinetic_energy": "K 48%, Ag 26%, F 26%"}, {"frequency_cm-1": 127, "symmetry": "Ag", "relative_intensity": null, "raman_active": true, "kinetic_energy": "K 51%, F 49%"}, {"frequency_cm-1": 131, "symmetry": "Bu (⊥ b)", "relative_intensity": 26, "raman_active": false, "kinetic_energy": "K 64%, Ag 20%, F 16%"}, {"frequency_cm-1": 139, "symmetry": "Bu (⊥ b)", "relative_intensity": 3, "raman_active": false, "kinetic_energy": "F 53%, K 36%"}, {"frequency_cm-1": 145, "symmetry": "Bg", "relative_intensity": null, "raman_active": true, "kinetic_energy": "K 80%, F 20%"}, {"frequency_cm-1": 146, "symmetry": "Au (∥ b)", "relative_intensity": 4, "raman_active": false, "kinetic_energy": "K 55%, Ag 28%, F 17%"}, {"frequency_cm-1": 156, "symmetry": "Ag", "relative_intensity": null, "raman_active": true, "kinetic_energy": "F 56%, K 44%"}, {"frequency_cm-1": 161, "symmetry": "Au (∥ b)", "relative_intensity": 3, "raman_active": false, "kinetic_energy": "F 75%"}, {"frequency_cm-1": 166, "symmetry": "Bu (⊥ b)", "relative_intensity": 0, "raman_active": false, "kinetic_energy": "F 53%, K 34%"}, {"frequency_cm-1": 176, "symmetry": "Bg", "relative_intensity": null, "raman_active": true, "kinetic_energy": "F 60%, K 40%"}, {"frequency_cm-1": 178, "symmetry": "Ag", "relative_intensity": null, "raman_active": true, "kinetic_energy": "K 52%, F 48%"}, {"frequency_cm-1": 182, "symmetry": "Au (∥ b)", "relative_intensity": 8, "raman_active": false, "kinetic_energy": "F 76%"}, {"frequency_cm-1": 186, "symmetry": "Bu (⊥ b)", "relative_intensity": 47, "raman_active": false, "kinetic_energy": "F 77%, Ag 16%"}, {"frequency_cm-1": 188, "symmetry": "Au (∥ b)", "relative_intensity": 24, "raman_active": false, "kinetic_energy": "F 86%"}, {"frequency_cm-1": 191, "symmetry": "Ag", "relative_intensity": null, "raman_active": true, "kinetic_energy": "F 83%, K 17%"}, {"frequency_cm-1": 192, "symmetry": "Bg", "relative_intensity": null, "raman_active": true, "kinetic_energy": "F 97%"}, {"frequency_cm-1": 193, "symmetry": "Bu (⊥ b)", "relative_intensity": 11, "raman_active": false, "kinetic_energy": "F 85%"}, {"frequency_cm-1": 196, "symmetry": "Au (∥ b)", "relative_intensity": 26, "raman_active": false, "kinetic_energy": "F 75%, Ag 16%"}, {"frequency_cm-1": 203, "symmetry": "Bg", "relative_intensity": null, "raman_active": true, "kinetic_energy": "F 99%"}, {"frequency_cm-1": 213, "symmetry": "Bu (⊥ b)", "relative_intensity": 5, "raman_active": false, "kinetic_energy": "F 85%"}, {"frequency_cm-1": 292, "symmetry": "Ag", "relative_intensity": null, "raman_active": true, "kinetic_energy": "F 100%", "motion": "stretches Ag–F"}, {"frequency_cm-1": 294, "symmetry": "Bg", "relative_intensity": null, "raman_active": true, "kinetic_energy": "F 99%", "motion": "stretches Ag–F"}, {"frequency_cm-1": 377, "symmetry": "Ag", "relative_intensity": null, "raman_active": true, "kinetic_energy": "F 100%", "motion": "stretches Ag–F"}, {"frequency_cm-1": 387, "symmetry": "Bu (⊥ b)", "relative_intensity": 100, "raman_active": false, "kinetic_energy": "F 77%, Ag 23%", "motion": "stretches Ag–F"}, {"frequency_cm-1": 391, "symmetry": "Au (∥ b)", "relative_intensity": 0, "raman_active": false, "kinetic_energy": "F 77%, Ag 22%", "motion": "stretches Ag–F"}, {"frequency_cm-1": 395, "symmetry": "Au (∥ b)", "relative_intensity": 44, "raman_active": false, "kinetic_energy": "F 78%, Ag 22%", "motion": "stretches Ag–F"}, {"frequency_cm-1": 396, "symmetry": "Bu (⊥ b)", "relative_intensity": 67, "raman_active": false, "kinetic_energy": "F 77%, Ag 22%", "motion": "stretches Ag–F"}, {"frequency_cm-1": 411, "symmetry": "Bg", "relative_intensity": null, "raman_active": true, "kinetic_energy": "F 100%", "motion": "stretches Ag–F"}]}, "ground_state": {"method": "r²SCAN", "program": "dft", "energy_above_hull_meV_per_atom": 20, "magnetic_order": "ferromagnetic", "kind_of_order_is_decided_in_this_method": false}, "notes_on_the_results": {"notes": ["Those differ slightly, which adds to the error of any difference between the runs, and can by itself fail a check.", "In r²SCAN the gap is under 0.3 eV, so the crystal was relaxed again in PBEsol+U, with a U of 5 eV on Ag. These results are for that crystal, and the structure that is given is the one from which it began. The new cell is 3.6% larger, with the space group P2_1/c, and its gap on the k-mesh is 1.43 eV. Any axes, sites and symmetries in these results are that group's.", "The Born charges, as means over directions and each element's atoms, are 1.19 for K, 1.88 for Ag and −1.06 for F. A line's dipole needn't follow from the mean Born charges, since their principal values run from 1.55 to 2.22 for Ag and from −1.78 to −0.60 for F.", "In PBEsol+U the crystal relaxed again into space group P2_1/c. So the given structure's own values may differ.", "The crystal has no gap in r²SCAN, and a separate run found one of 0.27 eV in HSE06.", "The remaining notes are on the crystal's structure and ground state.", "The crystal lies 20 meV per atom above another structure of this formula, one from the Materials Project in space group P2_1/c.", "The magnetic order is undecided, since the lowest states are too close to rank with confidence."]}, "run_times": {"this_property": ["PBEsol+U single point (14 atoms, 36 k-points, spin-polarised): 32 s on 4 vCPUs (Intel Xeon).", "PBEsol+U search for the lowest filling of the orbitals, 3 runs (14 atoms, spin-polarised, light settings): from 8 s (12 k-points) to 3.6 min (3×3×3 k-mesh) on 4 vCPUs (Intel Xeon), summing to 4.7 min.", "PBEsol+U single point, 5 runs (14 atoms, spin-polarised): from 10 s (3×3×3 k-mesh, light settings) to 23 s (36 k-points) on 4 vCPUs (Intel Xeon), summing to 87 s.", "PBEsol+U single point (14 atoms, 150 k-points, spin-polarised): 21 s on 16 vCPUs (Intel Xeon).", "PBEsol+U relaxation, 3 runs (14 atoms, spin-polarised): from 15 s (72 k-points, 2 steps) to 37 s (96 k-points, 10 steps) on 16 vCPUs, summing to 68 s.", "PBEsol+U single point with band energies, 4 runs (14 atoms, 150 k-points, spin-polarised): from 14 s (bands at 92 k-points) to 37 s (bands at 27 k-points) on 16 vCPUs, summing to 89 s.", "PBEsol+U DFPT Γ-point phonons, permittivity and Born charges with their ground state (14 atoms, 72 k-points, further k-points of its own for the field's response, spin-polarised): 2.3 min on 16 vCPUs (Intel Xeon).", "Together these used 1.9 vCPU-hours."]}}